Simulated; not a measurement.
{"material": "amorphous SiO₂/largely crystalline HfO₂ with an oxide layer of 75% Yb and 25% In", "family": "dipole layers between amorphous silica and largely crystalline hafnia", "design": {"dopant": "Yb", "codopant": "In", "share": 25}, "added_cations_1e14_per_cm2": {"In": 1.81, "Yb": 5.44}, "method": "Learned potentials made this structure. NEP89 quenched the two films, and PET-MAD relaxed them, and then, with every mass set to 25 u, melted the middle of the stack at 5000 K, held it at 3200 K for 4.5 ps, cooled it to 1400 K in 9 ps and then to 100 K, and relaxed it. r²SCAN in VASP at 420 eV (PAW, Γ point, dipole correction) then relaxed it for up to 12 steps, towards 0.12 eV/Å. Atoms tagged 0 stayed where the potentials put them, and those tagged 2 moved as one body. A threshold shift is the vacuum step of a blank, which is the same stack with a layer of HfO₂, less this stack's. The learned potential is poor for open 4f shells, so it melted Lu in place of Yb, and only the DFT relaxation tells the two apart. There Yb is trivalent, with its 4f electrons held in the core, so their levels are left out of the gap. Our DFT code has no PAW file of Eu, Gd or Yb with 4f in the core, so VASP calculated these cells. The undoped ones are our DFT code's.", "check_against_measurements": "This method missed its check: for six elements, differences between mean shifts were 0.32 V off, where 0.25 was allowed and predicting no change gives 0.44. That supports a large change's direction, and not its size. The other quantities are unchecked. No measured shift was compared for In. No measured shift was compared for Yb.", "limits": "There is no silicon channel, gate metal or fixed charge, and the layer was put at the interface by hand. The potentials have no explicit long-range electrostatics. PET-MAD's energies favour large dipoles more than r²SCAN's do, so it probably exaggerates differences between layers. The slab's free faces can set its gap. The melt's height is fixed by an assumed volume for each oxide, which the added thickness mostly repeats.", "note": "This is one small glass. Its step scatters from glass to glass by 0.6 to 1.2 V, depending on the layer, so only the mean of many is a prediction. A state's shares are of its weight inside VASP's PAW spheres, and another division would give other shares.", "zero_of_the_shifts": "The blank only adds HfO₂ to HfO₂, which should shift nothing, yet its vacuum step lies 0.26 ± 0.05 V from that of the stack with no layer, for an unknown cause. So the zero of these shifts is unsure by about that much, and those from the blank were mostly more negative than the measured ones. This layer's mean shift is negative from the blank and positive from the stack with no layer, so the calculation doesn't show which way it moves a threshold.", "threshold_shift_of_all_cells_V": {"mean": -0.165, "standard_error": 0.072, "cells": 125, "mean_from_the_stack_with_no_layer": 0.103}, "r2SCAN": {"vacuum_step_hafnia_less_silica_eV": -1.697, "slab_gap_eV": 3.748, "highest_filled_state_shares": {"O": 0.87, "Si": 0.0, "Hf": 0.03, "Yb": 0.07, "In": 0.03}, "lowest_empty_state_shares": {"O": 0.14, "Si": 0.0, "Hf": 0.86, "Yb": 0.0, "In": 0.0}, "threshold_shift_V": 0.746, "largest_force_left_eV_per_angstrom": 0.216, "dopants": {"In": {"effective_coordination_number": 5.06, "oxygen_bond_angstrom": 2.113, "share_of_its_oxygens_on_Si": 0.18, "share_of_its_oxygens_on_Hf": 0.91}, "Yb": {"effective_coordination_number": 5.18, "oxygen_bond_angstrom": 2.22, "share_of_its_oxygens_on_Si": 0.57, "share_of_its_oxygens_on_Hf": 0.52}}, "Si_O_Si_bridges": 40, "oxygens_on_one_Si": 16, "O_O_bonds": 0}, "structure_from_the_learned_potentials": {"cell_angstrom": [10.5, 10.5, 29.0], "elements": "O O O O Si O O Si O O O Si O O Si O O Si O O O O O O O O O O Si O Si O Si O O Si O Si O O O O Si O Si O O Si O O Si Si Si O O Si O O O O O Si Si O Si Si O Si Si Si O O O O O O O O O O Hf Hf Hf Hf Hf O Hf O O Hf Hf O O O O O O O O Hf O O O Hf Hf O Hf O O Hf Hf O Hf O O Hf O O O O O O Hf O O Hf Hf Hf O O Hf Hf Hf O Hf O O O O O O O O O O O O O Yb O O O In Yb O Yb Yb In Yb O O Yb O O", "tags": "01000010101100001000110010110110011101110110101010101000111111100011011021212121222121112212122222112212122111122221211112211211211122221111122111111111111111111111", "positions_angstrom": [[1.927, 1.31, 7.624], [6.97, 9.043, 11.98], [3.949, 4.829, 5.853], [0.362, 1.265, 5.503], [1.901, 1.433, 5.991], [4.692, 8.739, 5.369], [2.133, 0.4, 16.163], [2.369, 4.428, 5.983], [0.701, 9.162, 12.137], [0.579, 6.617, 7.427], [8.618, 5.071, 11.631], [1.879, 5.806, 11.692], [9.398, 4.539, 7.204], [5.057, 4.369, 8.054], [8.849, 8.543, 6.048], [2.846, 0.21, 5.477], [10.399, 0.855, 14.165], [0.757, 1.27, 8.74], [10.086, 7.746, 5.327], [2.122, 8.178, 5.848], [9.018, 0.1, 12.377], [9.732, 9.512, 16.147], [7.41, 8.107, 5.416], [7.438, 3.297, 8.429], [5.366, 2.587, 10.069], [5.612, 6.641, 6.662], [4.875, 7.864, 9.446], [2.773, 8.909, 10.594], [5.364, 5.053, 6.623], [1.762, 4.205, 11.624], [2.712, 7.285, 14.392], [6.166, 9.104, 7.487], [8.04, 3.655, 6.952], [10.243, 2.491, 12.009], [10.412, 5.089, 9.495], [9.275, 8.295, 9.189], [9.86, 1.13, 7.936], [9.406, 1.569, 13.038], [5.003, 0.775, 12.09], [0.883, 2.602, 9.667], [2.357, 2.89, 5.429], [8.558, 9.556, 9.889], [3.462, 1.356, 16.28], [6.804, 4.389, 6.142], [1.177, 2.71, 11.278], [1.598, 4.3, 7.438], [4.798, 7.678, 11.967], [5.981, 8.136, 6.179], [7.219, 1.006, 10.821], [1.528, 5.65, 5.228], [5.618, 1.076, 10.604], [9.491, 1.085, 6.349], [6.066, 3.834, 9.231], [8.904, 10.156, 5.897], [3.611, 9.394, 7.675], [0.962, 7.053, 5.909], [0.382, 6.427, 11.582], [0.343, 8.283, 9.562], [8.674, 7.009, 10.043], [0.968, 0.142, 9.852], [6.315, 4.918, 10.392], [7.942, 10.119, 11.28], [3.809, 7.671, 10.708], [8.875, 8.168, 7.623], [4.966, 9.235, 8.566], [0.256, 5.11, 7.942], [2.919, 6.315, 10.533], [9.656, 5.822, 10.725], [3.306, 9.262, 6.075], [1.186, 9.242, 10.611], [5.147, 0.012, 9.505], [8.444, 2.309, 6.129], [2.548, 6.596, 23.71], [2.544, 0.161, 20.011], [2.544, 1.347, 23.713], [0.952, 8.088, 18.327], [6.046, 9.036, 23.768], [10.055, 2.86, 16.92], [4.293, 1.386, 21.758], [6.512, 6.588, 15.74], [9.547, 5.225, 22.238], [4.296, 2.64, 23.343], [0.797, 7.888, 23.34], [9.405, 4.031, 18.322], [7.795, 7.889, 23.34], [0.542, 0.287, 18.139], [0.68, 6.551, 19.595], [9.55, 0.096, 20.149], [7.795, 1.389, 21.758], [0.796, 2.638, 23.341], [0.764, 1.445, 19.736], [2.547, 9.037, 23.772], [4.277, 1.129, 14.912], [0.798, 4.11, 21.952], [0.792, 1.388, 21.756], [2.546, 3.788, 23.77], [9.545, 6.593, 23.71], [7.793, 6.639, 21.756], [7.54, 2.98, 18.551], [10.448, 9.112, 14.001], [6.044, 6.595, 23.71], [9.546, 3.784, 23.764], [5.959, 0.533, 19.938], [2.548, 10.475, 22.244], [9.559, 9.29, 18.316], [6.046, 1.346, 23.713], [6.046, 5.225, 22.239], [5.678, 3.93, 16.011], [9.527, 5.371, 20.097], [7.794, 6.772, 19.537], [4.151, 1.505, 19.622], [7.796, 9.362, 21.952], [6.046, 10.475, 22.243], [9.547, 9.033, 23.764], [6.047, 3.787, 23.767], [7.908, 1.405, 19.633], [4.294, 6.636, 21.753], [3.495, 6.186, 15.301], [7.936, 0.12, 18.146], [4.271, 5.618, 18.024], [6.097, 5.503, 20.056], [4.296, 4.11, 21.953], [4.296, 7.887, 23.34], [2.968, 2.871, 16.656], [2.476, 6.384, 13.045], [7.796, 2.64, 23.341], [5.266, 5.336, 14.772], [7.76, 8.028, 15.66], [4.296, 9.36, 21.954], [2.593, 5.798, 20.04], [2.825, 4.21, 18.164], [4.5, 6.831, 19.596], [9.548, 10.475, 22.241], [0.8, 9.361, 21.954], [2.546, 5.225, 22.24], [7.796, 4.111, 21.951], [4.614, 3.242, 18.938], [7.935, 8.106, 17.718], [6.366, 9.384, 15.549], [9.474, 7.879, 19.798], [9.687, 2.647, 19.787], [9.546, 1.343, 23.713], [0.795, 6.636, 21.756], [0.853, 5.02, 18.215], [4.203, 0.66, 17.661], [5.004, 3.837, 13.268], [6.217, 8.038, 19.646], [3.629, 8.6, 14.23], [6.761, 6.842, 11.476], [8.848, 8.037, 13.983], [4.07, 8.427, 18.429], [6.616, 5.79, 13.233], [6.117, 4.382, 17.917], [7.023, 3.871, 12.415], [8.126, 2.392, 13.479], [3.831, 2.18, 13.149], [2.398, 9.538, 17.881], [0.068, 1.077, 16.19], [5.291, 9.53, 13.59], [8.0, 5.47, 17.976], [1.254, 7.878, 14.841], [6.035, 9.478, 18.005], [2.251, 1.736, 11.917], [2.265, 2.73, 19.469]]}, "structure_after_r2SCAN": {"cell_angstrom": [10.5, 10.5, 29.0], "elements": "O O O O Si O O Si O O O Si O O Si O O Si O O O O O O O O O O Si O Si O Si O O Si O Si O O O O Si O Si O O Si O O Si Si Si O O Si O O O O O Si Si O Si Si O Si Si Si O O O O O O O O O O Hf Hf Hf Hf Hf O Hf O O Hf Hf O O O O O O O O Hf O O O Hf Hf O Hf O O Hf Hf O Hf O O Hf O O O O O O Hf O O Hf Hf Hf O O Hf Hf Hf O Hf O O O O O O O O O O O O O Yb O O O In Yb O Yb Yb In Yb O O Yb O O", "tags": "01000010101100001000110010110110011101110110101010101000111111100011011021212121222121112212122222112212122111122221211112211211211122221111122111111111111111111111", "positions_angstrom": [[1.927, 1.31, 7.624], [7.023, 9.114, 12.006], [3.949, 4.829, 5.853], [0.362, 1.265, 5.503], [1.901, 1.433, 5.991], [4.692, 8.739, 5.369], [2.236, 0.226, 15.605], [2.369, 4.428, 5.983], [0.902, 9.093, 12.12], [0.579, 6.617, 7.427], [8.729, 4.98, 11.647], [1.977, 5.784, 11.625], [9.398, 4.539, 7.204], [5.057, 4.369, 8.054], [8.849, 8.543, 6.048], [2.846, 0.21, 5.477], [10.297, 0.532, 13.985], [0.757, 1.27, 8.74], [10.086, 7.746, 5.327], [2.122, 8.178, 5.848], [9.226, 0.133, 11.896], [9.889, 9.197, 15.883], [7.41, 8.107, 5.416], [7.438, 3.297, 8.429], [5.338, 2.632, 10.051], [5.612, 6.641, 6.662], [4.972, 7.858, 9.453], [2.807, 8.877, 10.432], [5.364, 5.053, 6.623], [1.898, 4.184, 11.621], [2.88, 7.072, 14.392], [6.166, 9.104, 7.487], [8.04, 3.655, 6.952], [10.437, 2.51, 12.139], [10.45, 5.07, 9.495], [9.237, 8.257, 9.18], [9.86, 1.13, 7.936], [9.474, 1.436, 12.863], [5.006, 0.78, 12.025], [0.878, 2.595, 9.681], [2.357, 2.89, 5.429], [8.345, 9.455, 9.742], [3.597, 1.072, 15.937], [6.804, 4.389, 6.142], [1.284, 2.696, 11.263], [1.598, 4.3, 7.438], [4.795, 7.784, 11.97], [5.981, 8.136, 6.179], [7.182, 1.026, 10.691], [1.528, 5.65, 5.228], [5.576, 1.108, 10.545], [9.491, 1.085, 6.349], [6.075, 3.856, 9.223], [8.904, 10.156, 5.897], [3.611, 9.394, 7.675], [0.962, 7.053, 5.909], [0.473, 6.389, 11.552], [0.294, 8.3, 9.576], [8.702, 6.957, 10.068], [0.982, 0.136, 9.837], [6.38, 4.941, 10.376], [7.916, 10.148, 11.134], [3.854, 7.676, 10.663], [8.875, 8.168, 7.623], [4.966, 9.235, 8.566], [0.256, 5.11, 7.942], [3.024, 6.284, 10.475], [9.712, 5.785, 10.738], [3.306, 9.262, 6.075], [1.231, 9.232, 10.557], [5.09, 0.041, 9.462], [8.444, 2.309, 6.129], [2.749, 6.301, 23.307], [2.757, -0.101, 19.78], [2.744, 1.052, 23.31], [1.123, 7.71, 17.917], [6.246, 8.741, 23.365], [10.189, 2.691, 16.433], [4.494, 1.091, 21.355], [6.457, 6.533, 15.717], [9.747, 4.93, 21.835], [4.497, 2.344, 22.94], [0.998, 7.593, 22.937], [9.611, 3.727, 17.95], [7.995, 7.594, 22.937], [0.884, -0.17, 17.72], [0.873, 6.22, 19.206], [9.786, -0.252, 19.754], [7.996, 1.094, 21.355], [0.997, 2.343, 22.938], [1.036, 0.992, 19.332], [2.747, 8.742, 23.369], [4.523, 0.844, 14.631], [0.998, 3.815, 21.549], [0.993, 1.093, 21.353], [2.747, 3.493, 23.367], [9.745, 6.298, 23.307], [7.994, 6.344, 21.352], [7.742, 2.682, 18.24], [10.582, 8.875, 13.908], [6.245, 6.3, 23.307], [9.747, 3.489, 23.36], [6.143, 0.221, 19.503], [2.749, 10.18, 21.84], [9.796, 8.946, 18.01], [6.246, 1.051, 23.31], [6.246, 4.93, 21.836], [5.992, 3.729, 15.674], [9.729, 5.037, 19.718], [7.978, 6.472, 19.149], [4.303, 1.142, 19.219], [7.996, 9.067, 21.549], [6.247, 10.18, 21.84], [9.747, 8.738, 23.361], [6.247, 3.492, 23.364], [8.135, 1.08, 19.236], [4.494, 6.341, 21.35], [3.479, 5.806, 15.188], [8.163, -0.208, 17.783], [4.456, 5.304, 17.661], [6.285, 5.21, 19.669], [4.496, 3.815, 21.55], [4.496, 7.592, 22.937], [3.188, 2.632, 16.18], [2.576, 6.471, 12.938], [7.997, 2.344, 22.938], [5.381, 5.22, 14.672], [7.884, 7.763, 15.386], [4.497, 9.065, 21.551], [2.783, 5.471, 19.655], [3.004, 3.911, 17.766], [4.651, 6.561, 19.178], [9.748, 10.18, 21.838], [1.0, 9.066, 21.551], [2.747, 4.93, 21.837], [7.996, 3.816, 21.548], [4.753, 2.909, 18.562], [8.176, 7.792, 17.392], [6.61, 9.224, 15.317], [9.678, 7.534, 19.457], [9.955, 2.233, 19.264], [9.747, 1.048, 23.31], [0.996, 6.341, 21.353], [1.051, 4.7, 17.843], [4.266, 0.311, 17.27], [5.086, 3.839, 13.095], [6.375, 7.718, 19.218], [3.879, 8.346, 14.61], [6.779, 6.878, 11.443], [9.039, 7.763, 13.733], [4.154, 8.122, 18.005], [6.698, 5.816, 13.183], [6.308, 4.064, 17.644], [7.121, 3.818, 12.342], [8.142, 2.196, 13.278], [3.877, 2.206, 13.102], [2.535, 8.842, 16.792], [0.184, 0.841, 15.955], [5.32, 9.529, 13.545], [8.216, 5.168, 17.614], [1.488, 7.766, 14.942], [6.17, 9.186, 17.646], [2.399, 1.701, 11.792], [2.416, 2.343, 18.918]]}, "run_times": ["melt and quench of 2 cells with the learned potential PET-MAD, 64 runs (164 atoms): 4,088 to 6,541 s each on 4 vCPUs (AMD EPYC).", "r²SCAN relaxation in VASP, 127 runs (164 atoms): 902 to 9,894 s each on 16 vCPUs (AMD EPYC, Intel Xeon).", "HSE06 single point in VASP, 4 runs (164 atoms): 1,234 to 2,274 s each on 16 vCPUs (AMD EPYC).", "r²SCAN relaxation in VASP, with no result as it passed its time limit: 24,004 s on 16 vCPUs (AMD EPYC)."]}